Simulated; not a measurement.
{"defect": "a dangling bond on Si, backed by three O", "passivant": "NH₂", "place": "4.3 Å into the amorphous SiO₂ from interface 2, strained Si₀.₇₅Ge₀.₂₅(110) under SiO₂", "stack": "SiO₂ on strained Si₀.₇₅Ge₀.₂₅(110)", "series": ["one dangling bond's passivants (at H127, a dangling bond on Si, backed by three O) in a stack of SiO₂ on strained Si₀.₇₅Ge₀.₂₅(110), by the passivant", "NH₂ on the dangling bonds in a stack of SiO₂ on strained Si₀.₇₅Ge₀.₂₅(110)", "NH₂, at the dangling bond that H127 leaves in a stack of SiO₂ on Si(110), and in stacks of the same bonding, by the channel's share of Ge"], "model": "The clean cell has 231 atoms and is 10.9 × 11.5 Å in the plane. It repeats 19 Å of Si₀.₇₅Ge₀.₂₅ and 12 Å of amorphous SiO₂, with no vacuum. In the plane the Si₀.₇₅Ge₀.₂₅ has r²SCAN's lattice constant of Si (a = 5.444 Å). The alloy has its share of Ge in each plane, at random, but its atoms that bond to the film's anions are all Si, and so are those that bear H. Its band edges are those of a 16-atom cell, which in r²SCAN lay within 0.06 eV (about 10% of the gap) of the mean of six random 64-atom ones. The film is one small, fully bonded network of about 2.3 g/cm³, which stands in for the glass. The channel's atoms with one, two and three bonds to O number 10, 1 and 0 at interface 1, and 10, 0 and 0 at interface 2. The cell has the bonds of a model of SiO₂ on Si(110). That is one of 48 networks that were annealed by switching bonds under a model of springs, with six H atoms on chosen sorts of site. The learned potential PET-MAD relaxed the lowest, and r²SCAN chose among eight for a low energy, a clean gap, a small field in the channel and a usual density. The cell was aged until 47 anneals and pushes with PET-MAD proposed nothing that r²SCAN put 0.01 eV lower. r²SCAN then relaxed its atoms and its period. A real interface has many local structures, and this is only one.", "method": "Plane-wave PAW DFT in our DFT code, with waves that fade out about a cutoff of 510 eV and end at 561, the one k-point (¼, ¼, ¼) and 0.01 eV of Gaussian smearing. The meta-GGA r²SCAN and the screened hybrid HSE06 each relaxed all the atoms, at a fixed lattice. The learned potential PET-MAD, which knows no charge, relaxed 22 starts of the bare defect and 62 with the passivant, and proposed their forms. Rough neutral single points, and then the relaxed states' orbitals, suggested which charges could be stable with the Fermi level between about -1.6 and 2.5 eV on HSE06's scale below. No charge past ±4 was tried, nor past ±2 in a cell that differs from the clean one only by an O atom or an added H. r²SCAN relaxed the likeliest forms, and any that were built by rule, with the charge +1, 0 or −1 when bare and +1 or 0 with the passivant. In each charge that the passivated one held, it also relaxed any new form among the lowest two that another learned potential found from those forms and 32 or more distortions. For the passivated defect that search had two rounds, whose starts and forms are counted together, repeats included. The second had more and other distortions, and handed up to twice as many forms to r²SCAN. HSE06 relaxed the lowest of them, and further starts. Each charge's lowest state was then solved again with a free spin and a search for lower electronic states. A charge counts only if it stays at the defect, and its periodic images are removed by this study's own solution of Komsa and Pasquarello's model for layered dielectrics. The single points are only of the charges that HSE06 holds. So small a cell can't show a shallow level. A layer's band edges are calculated apart, in the same functional on a k-mesh, and lined up by the potential at its inner atoms. They are the bulk material's, and lack a thin layer's confinement, though a monolayer's are those of the lone sheet. A crystal's have r²SCAN's shift from spin–orbit coupling, which nothing else has, and a glass's lie in the tails of its bands. No energy has vibrations or temperature.", "known_errors": "Against 10 measured activation energies of H₂'s reaction with dangling bonds and of the H's loss, with zero-point terms, HSE06 was 0.35 eV off on average (16% of their size). That missed our marks, but beat predicting no change between like cases. The others' mean misses were: HISS 0.36 eV (17%), r²SCAN 0.39 eV (18%). At the Si and Ge of a channel, its barriers counted from H₂ in the gas were on average 0.33 eV too low (21%), and its energies to free an H atom 0.48 eV too high (18%). Some of the measured barriers count from H₂ dissolved in the oxide, which could move that first error by 0.1 eV (6%) either way. Those are all in Si, SiGe, SiC or SiO₂, and no other material's, passivant's or step's energy was checked. r²SCAN's anharmonic X–H stretches were on average 2.6% from 12 measured ones, some of them on free surfaces. That failed our check, as it did no better between like cases than predicting no change. Against 10 measured levels of dangling bonds at Si and SiC under SiO₂, HSE06 was 0.58 eV off on average (28% of the gap). That failed our check, as it did no better between like cases than predicting no change. On Si its +1/0 levels were on average 0.31 eV too low (28%), and its 0/−1 levels 0.13 eV too high (12%). On SiC those of a C adatom over a second-layer C, which may not be the measured centre, were 2.01 eV too high (62%). Against 46 measured levels of main-group defects in bulk crystals, placed in the middle of such stacks' channels, HSE06 gave a value for 43, and was 0.13 eV off on average (7% of the gap). That missed our marks, but beat predicting no change between like cases. Against 24 measured levels of transition metals placed likewise, HSE06 was 0.18 eV off on average (13% of the gap). That passed our check. Against 9 measured levels in insulators, which are less surely assigned, HSE06 gave a value for 7, and was 0.54 eV off on average (8% of the insulator's calculated gap), mostly too low. That missed our marks, but beat predicting no change between like cases. Against 36 measured valence offsets at insulators, HSE06 was 0.73 eV off on average (36% of their size), mostly too low. That missed our marks, but beat predicting no change between like cases. HSE06's isotropic hyperfine couplings were a median of 22% from 9 measured ones. That missed our marks, but beat predicting no change between like cases. A 4×4 k-mesh moved r²SCAN's formation energies of seven defects by up to 0.03 eV (about 1%) in a stack on Si that is 12 Å wide, and a Si vacancy's by 0.18 eV (about 5%) in one of 11 Å. The search for forms had one round unless the method says two, and it can miss a lower one, above all in a glass. After one round, a harder search put some charge over 0.1 eV lower in r²SCAN in 18 of 70 random defects, by 0.55 eV on average (19% of those formation energies) and up to 1.3. After two, a third round did so in 8 of 50 others, by 0.47 eV on average (23% of those formation energies) and up to 1.0. A state with fewer than two unpaired electrons had our DFT code's light search for lower electronic states, and its standard one lowered none of 180 such states. In 139 defects, VASP's r²SCAN levels on the same structures differed by 0.02 eV on average (0.8% of the first layer's HSE06 gap). In 73 cases drawn at random, a wider search from another seed found a passivated form over 0.1 eV lower in r²SCAN for 21, by up to 3.44 eV (74% of its binding energy). In 69 cases, VASP's r²SCAN binding energy on the same structures differed by 0.03 eV on average (0.5%).", "notes": ["The stack was built round an H atom at this site, so a larger passivant may have less room than one that was there as the insulator grew.", "In each charge the search preferred forms in which the passivant stays as a cap on that atom. One with other bonds can be lower.", "Bare: In r²SCAN the search found a lower electronic state for charge −1, whose energy is given without a relaxation of its own.", "Bare: The defect may have further levels in its own layer's wider gap, since a charge whose orbital lies in the bands of Si₀.₇₅Ge₀.₂₅ can't be kept on it here.", "Bare: At a level outside the gap of Si₀.₇₅Ge₀.₂₅, one of the two charges would in time give its carrier to those bands. It stays at the defect here, since this thin cell's gap is wider or its own atoms hold it.", "With the passivant: Other charges were tried only in r²SCAN, which gave none that HSE06 took up. This cell can't show a shallow level.", "With the passivant: The defect may have further levels in its own layer's wider gap, since a charge whose orbital lies in the bands of Si₀.₇₅Ge₀.₂₅ can't be kept on it here.", "Bare: In a separate study of the same states, a cell of twice the area moved HSE06's level +1/0 by -0.12 eV (13% of the gap). So the levels aren't converged to better than that."], "conventions": "Edges, levels and orbitals count from each functional's own valence edge of Si₀.₇₅Ge₀.₂₅, where that layer comes nearest to the bare defect. A built-in field makes that edge vary with depth, which moves any energy that changes the charge. A binding energy is what it takes to remove the passivant, and a reaction energy is negative where passivation gives energy off. An energy at an edge or at mid-gap has the Fermi level there in Si₀.₇₅Ge₀.₂₅, and each defect in its lowest held charge. Atoms keep their numbers in the clean stack, added ones follow those, and z runs across the layers. Each near atom is at its periodic image nearest the defect, so a bond may cross the cell's edge. An IAO charge is an atom's charge in our DFT code's intrinsic atomic orbitals.", "band_edges_eV": {"HSE06": {"Si₀.₇₅Ge₀.₂₅": {"valence": 0.0, "conduction": 0.9}, "amorphous SiO₂": {"valence": -3.86, "conduction": 3.61}}, "HISS": {"Si₀.₇₅Ge₀.₂₅": {"valence": 0.0, "conduction": 1.16}, "amorphous SiO₂": {"valence": -4.38, "conduction": 4.16}}, "TASK": {"Si₀.₇₅Ge₀.₂₅": {"valence": 0.0, "conduction": 0.82}, "amorphous SiO₂": {"valence": -3.62, "conduction": 4.88}}, "r²SCAN": {"Si₀.₇₅Ge₀.₂₅": {"valence": 0.0, "conduction": 0.55}, "amorphous SiO₂": {"valence": -3.26, "conduction": 3.1}}, "G₀W₀ from HSE06, in the bulk crystal, on HSE06's scale, with no like correction to the defect's levels": {"known_error": "G₀W₀'s edges aren't shown to be better than the hybrids'. It has no vertex terms or vibrations, its gap of Si is 1.41 eV, or 26% over the 1.12 measured at room temperature, and a start from r²SCAN made seven crystals' gaps 6 to 15% narrower.", "Si₀.₇₅Ge₀.₂₅": {"valence": -0.55, "conduction": 0.61}}}, "binding_energy_eV": {"against a free NH₂ radical": {"with both in charge 0": {"HSE06": 4.92, "HISS": 5.09, "r²SCAN": 4.95}, "at the valence edge": {"HSE06": 4.35, "HISS": 4.3, "r²SCAN": 4.66}, "at mid-gap": {"HSE06": 4.8, "HISS": 4.88, "r²SCAN": 4.93}, "at the conduction edge": {"HSE06": 4.92, "HISS": 5.09, "r²SCAN": 4.95}}}, "reaction_energy_at_mid-gap_eV": {"exchanging atoms with N₂ molecules and H₂ molecules": {"HSE06": -3.32, "HISS": -3.53, "r²SCAN": -3.45}, "from NH₃, giving off 1/2 H₂": {"HSE06": -2.21, "HISS": -2.3, "r²SCAN": -2.46}}, "effect on the gap of Si₀.₇₅Ge₀.₂₅": {"bare, it has a deep level in the gap; with the passivant, it is neutral across the gap": ["HSE06", "HISS", "r²SCAN"]}, "lowest_held_charges_as_the_Fermi_level_rises_through_that_gap": {"bare": {"HSE06": ["+1", "0"], "HISS": ["+1", "0"], "TASK": ["0"], "r²SCAN": ["+1", "0"]}, "passivated": {"HSE06": ["0"], "HISS": ["0"], "r²SCAN": ["0"]}}, "charge_transition_levels_eV": {"bare": {"0/−1": {"HSE06": 1.73, "HISS": 2.1, "TASK": 1.83, "r²SCAN": 1.35}}, "passivated": "No deep level was found."}, "agreement_of_the_functionals": {"spread_of_the_binding_energy_at_mid-gap": "0.13 eV, or 3% of HSE06's binding energy", "all_give_the_reaction_with_the_elements_one_sign": true, "all_give_one_effect_on_the_gap": true}, "bare_at_mid-gap_in_HSE06": [{"charge": "+1", "net_spin_moment_mu_B": 0, "atoms": [{"atom": "Si126", "bonds_angstrom": {"O208": 1.567, "O204": 1.585, "O172": 1.593, "O168": 1.815}, "bond_angles_degrees": [101.8, 105.2, 109.5, 112.2, 113.9, 114.4], "iao_charge": 1.84, "iao_charge_in_the_clean_stack": 1.58}], "new_bonds_angstrom": {"Si126–O168": 1.81}, "largest_move_of_a_host_atom_angstrom": {"within 5 Å": 1.83, "beyond": 0.72}, "included_correction_for_periodic_images_eV": 0.11}], "passivated_in_HSE06": [{"charge": "0", "net_spin_moment_mu_B": 0, "atoms": [{"atom": "N232", "bonds_angstrom": {"H234": 1.003, "H233": 1.004, "Si126": 1.665}, "bond_angles_degrees": [113.4, 122.9, 123.6], "iao_charge": -1.0}, {"atom": "H233", "bonds_angstrom": {"N232": 1.004}, "iao_charge": 0.32}, {"atom": "H234", "bonds_angstrom": {"N232": 1.003}, "iao_charge": 0.32}, {"atom": "Si126", "bonds_angstrom": {"O208": 1.594, "O172": 1.611, "O204": 1.639, "N232": 1.665}, "bond_angles_degrees": [105.4, 106.9, 108.4, 110.1, 110.2, 115.4], "iao_charge": 1.77, "iao_charge_in_the_clean_stack": 1.58}], "new_bonds_angstrom": {"Si126–N232": 1.67, "N232–H233": 1.0, "N232–H234": 1.0}, "largest_move_of_a_host_atom_angstrom": {"within 5 Å": 0.25, "beyond": 0.07}, "localised_orbitals": [{"eV": -2.15, "spin": "both", "filling": 1.0, "share_on_the_near_atoms": 0.82, "largest_shares": {"N232": 0.54}}], "included_correction_for_periodic_images_eV": 0.0, "near_atoms_angstrom": {"N232": [-0.03, 0.13, -0.05], "H233": [0.51, 0.94, 0.18], "H234": [-0.83, 0.33, -0.62], "Si126": [0.35, -1.4, 0.49], "O208": [-0.98, -2.23, 0.78], "O172": [1.16, -1.31, 1.88], "O204": [1.21, -2.32, -0.56], "O164": [1.77, 2.1, 1.15], "O194": [0.62, -1.17, -2.8], "O206": [-1.07, 2.53, -1.52], "O218": [-0.42, 2.17, 2.62], "Si139": [0.85, -2.58, -2.1], "O196": [-2.6, 0.81, 2.32], "O162": [-3.13, 1.93, -0.03], "O180": [0.21, 1.26, -3.52], "Si145": [1.11, 2.66, 2.53], "Si143": [2.58, -1.43, 2.57], "Si147": [-2.31, -3.08, 0.8], "Si141": [-0.32, 2.67, -2.96], "Si158": [-2.52, 3.05, -1.0], "Si149": [3.1, 2.72, 0.44], "O201": [3.71, 1.8, -0.73], "O167": [-3.68, -0.5, -2.06]}}], "hydrogen's_vibrations_in_r²SCAN": {"charge": "0", "stretches_with_only_that_bond's_atoms_moving_per_cm": [{"bond": "N232–H234", "length_angstrom": 1.005, "with_H": {"harmonic": 3651, "anharmonic_fundamental": 3514}, "with_D": {"harmonic": 2668, "anharmonic_fundamental": 2594}}]}, "charges_tried_and_not_held_with_the_passivant": {"r²SCAN": {"+1": "a hole lay in the stack's own filled states, wholly or in part"}}, "run_times": ["r²SCAN relaxation in our DFT code, 9 runs (230 to 231 atoms): 51 to 594 s each on 16 vCPUs (AMD EPYC, Intel Xeon).", "search of the defect's forms with the learned potential PET-MAD, 3 runs (230 to 233 atoms): 342 to 583 s each on 16 vCPUs (AMD EPYC, Intel Xeon).", "r²SCAN single point with a search for lower states in our DFT code, 4 runs (230 to 231 atoms): 155 to 1,405 s each on 16 vCPUs (AMD EPYC, Intel Xeon).", "r²SCAN rough single points on the proposed forms in our DFT code, 5 runs (230 to 233 atoms): 26 to 163 s each on 16 vCPUs (AMD EPYC, AMD EPYC 9755, Intel Xeon).", "HSE06 relaxation in our DFT code (231 atoms): 279 s on 16 vCPUs (AMD EPYC).", "HSE06 single point with a search for lower states in our DFT code, 4 runs (230 to 231 atoms): 31 to 43 s each on one H200.", "HSE06 relaxation in our DFT code, 3 runs (230 atoms): 14 to 30 s each on one H200.", "HISS single point with a search for lower states in our DFT code, 4 runs (230 to 231 atoms): 48 to 75 s each on one H200.", "TASK single point with a search for lower states in our DFT code, 4 runs (230 to 231 atoms): 124 to 415 s each on 16 vCPUs (AMD EPYC, Intel Xeon).", "r²SCAN relaxation in our DFT code, 5 runs (233 atoms): 14 to 20 s each on one H100.", "relaxations with a learned potential, and not DFT, 2 runs (233 atoms): 4 to 12 s each on one shared H100.", "r²SCAN single point with a search for lower states in our DFT code (233 atoms): 12 s on one H100.", "HSE06 relaxation in our DFT code (233 atoms): 17 s on one H100.", "HSE06 single point with a search for lower states in our DFT code (233 atoms): 34 s on one H100.", "HISS single point with a search for lower states in our DFT code (233 atoms): 50 s on one H100.", "r²SCAN displacements of hydrogen in our DFT code (233 atoms): 360 s on 16 vCPUs (AMD EPYC 9755)."]}